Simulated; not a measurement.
{"material": "amorphous SiO₂/largely crystalline HfO₂ with an oxide layer of 75% Be and 25% Sr", "family": "dipole layers between amorphous silica and largely crystalline hafnia", "design": {"dopant": "Be", "codopant": "Sr", "share": 25}, "added_cations_1e14_per_cm2": {"Be": 5.44, "Sr": 1.81}, "method": "Learned potentials made this structure. NEP89 quenched the two films, and PET-MAD relaxed them, and then, with every mass set to 25 u, melted the middle of the stack at 5000 K, held it at 3200 K for 4.5 ps, cooled it to 1400 K in 9 ps and then to 100 K, and relaxed it. r²SCAN at 500 eV (PAW, Γ point, dipole correction) then relaxed it for up to 12 steps, towards 0.12 eV/Å. Atoms tagged 0 stayed where the potentials put them, and those tagged 2 moved as one body. The undoped stacks' and crystalline oxides' values were calculated beforehand in the DFT code, with the same PAW files. A threshold shift is the vacuum step of a blank, which is the same stack with a layer of HfO₂, less this stack's.", "check_against_measurements": "This method missed its check: for six elements, differences between mean shifts were 0.32 V off, where 0.25 was allowed and predicting no change gives 0.44. That supports a large change's direction, and not its size. The other quantities are unchecked. No measured shift was compared for Be. Measured with Sr alone, in other stacks: the most negative of five caps of unknown dose (Kirsch et al., Applied Physics Letters, 2008), whose shifts were 0.25 to 0.6 V in size (Sivasubramani et al., VLSI Symposium 2007).", "limits": "There is no silicon channel, gate metal or fixed charge, and the layer was put at the interface by hand. The potentials have no explicit long-range electrostatics. PET-MAD's energies favour large dipoles more than r²SCAN's do, so it probably exaggerates differences between layers. The slab's free faces can set its gap. The melt's height is fixed by an assumed volume for each oxide, which the added thickness mostly repeats.", "note": "This is one small glass. Its step scatters from glass to glass by 0.6 to 1.2 V, depending on the layer, so only the mean of many is a prediction. A state's shares are as the DFT code divides it among the atoms, and another division would give other shares.", "zero_of_the_shifts": "The blank only adds HfO₂ to HfO₂, which should shift nothing, yet its vacuum step lies 0.26 ± 0.05 V from that of the stack with no layer, for an unknown cause. So the zero of these shifts is unsure by about that much, and those from the blank were mostly more negative than the measured ones.", "threshold_shift_of_all_cells_V": {"mean": -0.321, "standard_error": 0.072, "cells": 128, "mean_from_the_stack_with_no_layer": -0.056}, "r2SCAN": {"vacuum_step_hafnia_less_silica_eV": -0.432, "slab_gap_eV": 4.126, "highest_filled_state_shares": {"Si": 0.0, "O": 0.96, "Hf": 0.04, "Be": 0.0, "Sr": 0.0}, "lowest_empty_state_shares": {"Si": 0.01, "O": 0.37, "Hf": 0.62, "Be": 0.0, "Sr": 0.01}, "threshold_shift_V": -1.434, "largest_force_left_eV_per_angstrom": 0.063, "dopants": {"Be": {"effective_coordination_number": 3.19, "oxygen_bond_angstrom": 1.577, "share_of_its_oxygens_on_Si": 0.76, "share_of_its_oxygens_on_Hf": 0.65}, "Sr": {"effective_coordination_number": 5.84, "oxygen_bond_angstrom": 2.587, "share_of_its_oxygens_on_Si": 0.62, "share_of_its_oxygens_on_Hf": 0.77}}, "Si_O_Si_bridges": 36, "oxygens_on_one_Si": 24, "O_O_bonds": 0}, "structure_from_the_learned_potentials": {"cell_angstrom": [10.5, 10.5, 28.0], "elements": "Si O O O O Si O Si O O O O O O O O Si O O O O Si Si O Si Si Si Si O O O O O O O O O Si O O O Si Si O O O Si O Si Si Si Si O O Si O O O O O O O Si Si O O Si Si O Si O O O O O O O Hf O O O O O O Hf Hf Hf Hf Hf Hf Hf O O Hf Hf Hf Hf Hf Hf Hf Hf Hf Hf O O O O O Hf O O O Hf O O Hf O O O O O O O O O O O O O Hf O O Hf O O O O O Hf O O O O O Be O Be Be Be O O Be O O O O Be Sr O Sr", "tags": "0000011001100101111111111000100010000001101111100111010010010100111111102211121211121211122221211111122122122111212211122212221222112222111221121111111111111111", "positions_angstrom": [[9.438, 1.567, 7.321], [3.667, 6.087, 7.481], [10.252, 8.343, 5.701], [7.912, 2.169, 7.474], [0.241, 3.894, 8.602], [10.075, 5.224, 14.751], [5.801, 0.346, 18.296], [0.986, 3.529, 7.229], [6.335, 0.138, 7.236], [9.733, 4.225, 13.512], [5.472, 7.656, 11.515], [3.45, 8.221, 9.004], [4.907, 9.695, 5.344], [0.985, 2.133, 10.947], [9.073, 8.654, 8.2], [7.965, 5.924, 12.58], [2.083, 5.588, 11.734], [6.009, 9.876, 10.073], [1.011, 5.549, 10.514], [2.166, 9.524, 11.85], [2.187, 4.136, 12.397], [6.643, 8.65, 10.895], [7.858, 9.913, 14.891], [2.727, 1.581, 12.762], [10.2, 4.97, 9.723], [6.342, 1.71, 7.591], [2.511, 9.424, 8.414], [1.383, 8.343, 5.904], [9.363, 10.306, 15.407], [2.467, 2.821, 7.351], [5.47, 8.047, 7.284], [5.261, 2.635, 6.775], [6.871, 9.889, 16.171], [9.355, 0.16, 6.541], [1.267, 4.969, 6.555], [10.402, 2.577, 6.465], [9.43, 6.233, 8.941], [3.481, 10.419, 5.756], [10.253, 1.352, 8.715], [1.734, 10.362, 9.436], [5.355, 6.337, 9.306], [2.72, 5.62, 6.234], [8.155, 5.894, 17.226], [9.191, 4.284, 10.88], [5.915, 1.839, 9.157], [4.436, 9.895, 12.681], [3.29, 0.278, 12.005], [7.583, 8.795, 5.956], [6.082, 9.27, 6.42], [5.516, 0.894, 10.396], [0.132, 10.468, 14.369], [9.089, 7.709, 9.504], [2.229, 6.995, 5.47], [10.294, 0.107, 11.124], [9.071, 9.065, 6.612], [2.196, 9.582, 5.185], [3.584, 6.126, 11.34], [1.453, 8.596, 7.51], [3.56, 4.339, 5.568], [7.552, 7.678, 9.978], [3.37, 10.364, 7.396], [9.998, 8.061, 10.889], [4.518, 7.212, 8.293], [3.714, 2.834, 6.254], [6.156, 1.458, 11.752], [10.167, 6.722, 14.099], [6.62, 1.834, 13.254], [8.536, 4.384, 12.411], [5.457, 1.899, 14.378], [0.613, 0.876, 9.931], [3.892, 0.853, 10.58], [3.457, 1.497, 5.325], [0.26, 9.825, 20.788], [3.764, 2.052, 20.996], [0.195, 8.746, 17.334], [0.1, 9.126, 13.342], [3.931, 5.323, 18.187], [7.263, 0.579, 22.377], [1.972, 7.553, 15.274], [7.259, 9.825, 20.79], [1.03, 4.807, 15.309], [3.958, 4.566, 15.717], [6.646, 2.467, 16.863], [5.511, 6.986, 22.808], [7.324, 9.13, 18.285], [3.762, 0.578, 22.375], [0.256, 3.804, 18.493], [3.424, 1.439, 18.885], [3.67, 8.029, 12.502], [2.011, 8.416, 21.272], [9.012, 3.17, 21.292], [9.01, 4.544, 22.761], [2.013, 1.729, 22.812], [7.291, 1.857, 18.607], [5.512, 8.416, 21.272], [0.232, 0.25, 17.345], [5.28, 0.755, 16.143], [2.556, 5.873, 16.316], [8.874, 7.721, 12.745], [5.128, 3.914, 17.319], [3.927, 7.188, 18.762], [7.26, 5.836, 22.387], [3.761, 5.836, 22.386], [5.432, 2.911, 19.146], [9.01, 6.985, 22.807], [5.51, 9.79, 22.739], [8.962, 3.028, 19.132], [2.009, 4.544, 22.761], [5.512, 3.168, 21.293], [9.319, 5.656, 18.318], [3.879, 7.473, 16.803], [1.245, 0.217, 15.502], [0.261, 5.835, 22.385], [1.242, 5.623, 17.862], [3.759, 4.576, 20.807], [0.262, 0.579, 22.375], [0.308, 2.398, 17.144], [6.698, 5.168, 17.224], [8.608, 0.323, 18.145], [0.26, 4.577, 20.806], [5.511, 4.544, 22.761], [7.262, 4.578, 20.806], [2.09, 7.9, 19.189], [0.262, 2.054, 20.997], [9.014, 9.788, 22.74], [2.01, 6.985, 22.806], [2.088, 2.975, 19.169], [3.761, 7.3, 20.991], [0.26, 7.299, 20.989], [9.012, 8.415, 21.273], [8.934, 8.294, 19.222], [8.823, 5.344, 15.796], [2.013, 3.168, 21.292], [9.012, 1.728, 22.814], [7.261, 7.299, 20.989], [7.263, 2.054, 20.998], [3.911, 2.098, 17.035], [3.996, 9.912, 15.746], [0.18, 7.351, 18.631], [5.514, 1.728, 22.815], [2.012, 9.791, 22.741], [1.802, 6.902, 12.708], [4.258, 7.64, 14.249], [3.756, 9.824, 20.787], [3.468, 8.418, 15.539], [1.941, 0.344, 18.372], [4.934, 6.42, 10.691], [0.072, 1.339, 12.045], [2.101, 2.716, 11.919], [7.646, 9.114, 12.029], [0.033, 1.324, 13.505], [0.525, 9.28, 11.701], [7.457, 3.244, 12.891], [7.559, 0.618, 13.847], [7.895, 8.38, 14.382], [5.613, 8.2, 19.108], [1.073, 7.41, 14.047], [6.172, 6.731, 15.167], [7.689, 7.459, 17.092], [2.226, 2.542, 15.039]]}, "structure_after_r2SCAN": {"cell_angstrom": [10.5, 10.5, 28.0], "elements": "Si O O O O Si O Si O O O O O O O O Si O O O O Si Si O Si Si Si Si O O O O O O O O O Si O O O Si Si O O O Si O Si Si Si Si O O Si O O O O O O O Si Si O O Si Si O Si O O O O O O O Hf O O O O O O Hf Hf Hf Hf Hf Hf Hf O O Hf Hf Hf Hf Hf Hf Hf Hf Hf Hf O O O O O Hf O O O Hf O O Hf O O O O O O O O O O O O O Hf O O Hf O O O O O Hf O O O O O Be O Be Be Be O O Be O O O O Be Sr O Sr", "tags": "0000011001100101111111111000100010000001101111100111010010010100111111102211121211121211122221211111122122122111212211122212221222112222111221121111111111111111", "positions_angstrom": [[9.438, 1.567, 7.321], [3.667, 6.087, 7.481], [10.252, 8.343, 5.701], [7.912, 2.169, 7.474], [0.241, 3.894, 8.602], [10.061, 5.241, 14.752], [5.809, 0.364, 18.28], [0.986, 3.529, 7.229], [6.335, 0.138, 7.236], [9.724, 4.237, 13.516], [5.471, 7.661, 11.515], [3.45, 8.221, 9.004], [4.907, 9.695, 5.344], [1.015, 2.134, 10.943], [9.073, 8.654, 8.2], [7.986, 5.937, 12.552], [2.086, 5.596, 11.728], [6.004, 9.872, 10.064], [1.024, 5.562, 10.494], [2.158, 9.55, 11.853], [2.169, 4.148, 12.401], [6.641, 8.649, 10.891], [7.859, 9.938, 14.872], [2.754, 1.599, 12.772], [10.208, 4.977, 9.721], [6.342, 1.71, 7.591], [2.511, 9.424, 8.414], [1.383, 8.343, 5.904], [9.358, 10.316, 15.402], [2.467, 2.821, 7.351], [5.47, 8.047, 7.284], [5.261, 2.635, 6.775], [6.866, 9.919, 16.139], [9.355, 0.16, 6.541], [1.267, 4.969, 6.555], [10.402, 2.577, 6.465], [9.43, 6.233, 8.941], [3.481, 10.419, 5.756], [10.253, 1.352, 8.715], [1.73, 10.362, 9.428], [5.348, 6.337, 9.306], [2.72, 5.62, 6.234], [8.135, 5.919, 17.215], [9.216, 4.286, 10.876], [5.906, 1.833, 9.152], [4.44, 9.896, 12.682], [3.296, 0.288, 12.016], [7.583, 8.795, 5.956], [6.082, 9.27, 6.42], [5.511, 0.888, 10.394], [0.132, 10.48, 14.374], [9.086, 7.709, 9.507], [2.229, 6.995, 5.47], [10.285, 0.13, 11.122], [9.071, 9.065, 6.612], [2.196, 9.582, 5.185], [3.591, 6.11, 11.337], [1.453, 8.596, 7.51], [3.56, 4.339, 5.568], [7.544, 7.676, 9.965], [3.37, 10.364, 7.396], [9.999, 8.073, 10.874], [4.518, 7.212, 8.293], [3.714, 2.834, 6.254], [6.153, 1.457, 11.743], [10.169, 6.734, 14.094], [6.644, 1.837, 13.238], [8.543, 4.395, 12.4], [5.505, 1.892, 14.383], [0.618, 0.884, 9.932], [3.889, 0.85, 10.58], [3.457, 1.497, 5.325], [0.237, 9.859, 20.783], [3.741, 2.085, 20.991], [0.179, 8.767, 17.353], [0.077, 9.157, 13.327], [3.904, 5.342, 18.167], [7.24, 0.613, 22.371], [1.96, 7.584, 15.27], [7.236, 9.859, 20.784], [1.016, 4.833, 15.312], [3.935, 4.575, 15.708], [6.64, 2.498, 16.873], [5.488, 7.02, 22.802], [7.312, 9.151, 18.29], [3.739, 0.612, 22.37], [0.238, 3.83, 18.489], [3.408, 1.476, 18.897], [3.664, 8.036, 12.498], [1.988, 8.45, 21.267], [8.989, 3.204, 21.287], [8.986, 4.578, 22.756], [1.989, 1.763, 22.807], [7.285, 1.886, 18.614], [5.488, 8.45, 21.267], [0.22, 0.265, 17.358], [5.267, 0.766, 16.15], [2.554, 5.894, 16.323], [8.882, 7.745, 12.75], [5.11, 3.929, 17.311], [3.906, 7.199, 18.775], [7.237, 5.87, 22.381], [3.738, 5.87, 22.381], [5.397, 2.934, 19.14], [8.987, 7.019, 22.802], [5.487, 9.824, 22.734], [8.947, 3.049, 19.126], [1.986, 4.578, 22.756], [5.489, 3.202, 21.288], [9.287, 5.675, 18.312], [3.862, 7.5, 16.811], [1.238, 0.22, 15.513], [0.238, 5.869, 22.38], [1.218, 5.649, 17.852], [3.736, 4.61, 20.802], [0.239, 0.613, 22.37], [0.305, 2.427, 17.138], [6.677, 5.197, 17.2], [8.601, 0.347, 18.141], [0.237, 4.611, 20.8], [5.488, 4.578, 22.755], [7.238, 4.612, 20.801], [2.069, 7.912, 19.186], [0.238, 2.088, 20.991], [8.991, 9.822, 22.735], [1.987, 7.019, 22.8], [2.061, 2.999, 19.167], [3.738, 7.333, 20.985], [0.237, 7.333, 20.983], [8.988, 8.449, 21.267], [8.908, 8.314, 19.22], [8.804, 5.369, 15.784], [1.99, 3.202, 21.287], [8.989, 1.762, 22.809], [7.238, 7.333, 20.984], [7.24, 2.088, 20.992], [3.9, 2.114, 17.032], [3.988, 9.924, 15.74], [0.159, 7.368, 18.644], [5.491, 1.762, 22.809], [1.989, 9.825, 22.735], [1.792, 6.914, 12.692], [4.23, 7.662, 14.241], [3.733, 9.858, 20.782], [3.442, 8.442, 15.551], [1.925, 0.382, 18.379], [4.935, 6.429, 10.697], [0.083, 1.353, 12.047], [2.121, 2.725, 11.929], [7.651, 9.123, 12.009], [0.062, 1.337, 13.509], [0.522, 9.309, 11.713], [7.468, 3.246, 12.851], [7.607, 0.627, 13.797], [7.893, 8.401, 14.365], [5.592, 8.216, 19.099], [1.088, 7.383, 14.049], [6.132, 6.801, 15.206], [7.676, 7.487, 17.083], [2.176, 2.558, 15.063]]}, "run_times": ["melt and quench of 2 cells with the learned potential PET-MAD, 64 runs (160 atoms): 2,404 to 5,234 s each on 4 vCPUs (AMD EPYC, Intel Xeon).", "r²SCAN relaxation, 128 runs (160 atoms): 104 to 851 s each on 16 vCPUs (AMD EPYC, Intel Xeon).", "HSE06 single point, 4 runs (160 atoms): 372 to 573 s each on 16 vCPUs (AMD EPYC, Intel Xeon)."]}